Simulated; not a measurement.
{"formula": "La6CoBr10", "space_group": "P-1", "property": "relaxed structure and formation energy", "method": {"name": "r²SCAN+rVV10", "program": "dft"}, "notes": ["A learned potential took the relaxation's first steps, and DFT finished it. No distortion of lower symmetry was looked for, except any that an order of spins or orbitals brings, so the crystal may be unstable against one.", "The hull is built from a list of measured and predicted phases of these elements, in the same method. Most of those were relaxed by a learned potential and then loosely by DFT, which in a few left the potential's cell as it was.", "In our tests the cohesive energies of 22 transition metals missed by 0.4 eV per atom on average, and a compound carries its elements' errors in proportion.", "A label such as La1 counts that element's sites, in the structure's order.", "Its gap is called direct or indirect in the zone of the magnetic cell, which is twice as large as the crystal's primitive cell and folds its bands.", "Without a U, the gap in r²SCAN+rVV10 of a compound with moments on an open d shell can be several times too narrow.", "r²SCAN+rVV10 can choose the wrong magnetic order, or give one to a crystal that really has none."], "caution": "Some of these results are doubtful; see the notes after them.", "structure": {"cell": {"a": 7.826, "b": 9.055, "c": 9.848, "alpha": 118.83, "beta": 106.77, "gamma": 98.65}, "sites": [["La", "2i", -0.0032, 0.8441, 0.6545], ["La", "2i", 0.1153, 0.7681, 0.0349], ["La", "2i", 0.3929, 0.2506, 0.1769], ["Co", "1a", 0, 0, 0], ["Br", "2i", 0.128, 0.8703, 0.3828], ["Br", "2i", 0.1632, 0.5759, 0.7019], ["Br", "2i", 0.2669, 0.4646, 0.039], ["Br", "2i", 0.4367, 0.3115, 0.5152], ["Br", "2i", 0.4446, 0.0525, 0.8324]], "relaxed_in": "r²SCAN+rVV10", "before_relaxation": {"source": "a guess, made by putting other elements into another crystal's structure, and relaxing or resizing it with learned potentials", "space_group": "P-1", "cell": {"a": 7.844, "b": 9.438, "c": 9.798, "alpha": 109.43, "beta": 107.36, "gamma": 96.33}, "sites": [["La", "2i", 0.025, 0.8922, 0.6917], ["La", "2i", 0.1218, 0.7715, 0.0469], ["La", "2i", 0.3709, 0.1964, 0.1452], ["Co", "1a", 0, 0, 0], ["Br", "2i", 0.0961, 0.8335, 0.3682], ["Br", "2i", 0.2019, 0.637, 0.7449], ["Br", "2i", 0.2481, 0.4649, 0.0828], ["Br", "2i", 0.3624, 0.2878, 0.4613], ["Br", "2i", 0.449, 0.0803, 0.8274]]}}, "values": {"formation_energy_eV_per_atom": -1.853, "energy_above_hull_meV_per_atom": 12, "cohesive_energy_eV_per_atom": 4.51, "band_gap_eV": 0.47, "gap_is_direct": false, "least_direct_gap_eV": 0.52, "density_g_per_cm3": 5.11, "volume_Å3_per_atom": 32.32, "magnetic_order": "antiferromagnetic", "kind_of_order_is_decided_in_this_method": false, "net_moment_μB_per_formula_unit": 0.0, "dimensions_of_bonding": 3, "is_polar": false, "nearest_neighbours_Å": {"La–Co": 2.54, "La–Br": 2.98}, "neighbours": {"La1 and La3": "1 Co at 2.94 to 2.98 Å, 6 Br at 2.98 to 3.39 Å and 3 La at 3.82 to 4.04 Å", "La2": "1 Co at 2.54 Å, 5 Br (3 at 3.05, 1 at 3.14 and 1 at 3.17 Å) and 4 La at 3.82 to 4.00 Å", "Co": "6 La (2 at 2.54, 2 at 2.94 and 2 at 2.98 Å, the nearest two 180° apart) [octahedron, uneven bonds, angles 86 to 94°]", "Br1": "3 La (1 at 3.04, 1 at 3.05 and 1 at 3.22 Å)", "Br2 and Br5": "4 La at 3.05 to 3.39 Å", "Br3": "3 La (1 at 2.98, 1 at 3.05 and 1 at 3.17 Å)", "Br4": "3 La (1 at 3.01, 1 at 3.05 and 1 at 3.34 Å)"}, "lowest_mixture_of_other_formulas": [{"formula": "La2Br5", "space_group": "P2_1/m", "share_of_atoms": 0.549, "formation_energy_eV_per_atom": -2.213, "structure_is_from": "the Materials Project"}, {"formula": "La3CoBr3", "space_group": "I4_132", "share_of_atoms": 0.412, "formation_energy_eV_per_atom": -1.427, "structure_is_by_analogy": true}, {"formula": "LaBr", "space_group": "P6_3/mmc", "share_of_atoms": 0.039, "formation_energy_eV_per_atom": -1.605, "structure_is_by_analogy": true}], "energy_above_that_mixture_meV_per_atom": 12}, "notes_on_the_results": {"notes": ["The crystal's relaxation moved far from the starting structure.", "Through its 6 Br, La1 shares edges with 4 La, and corners with 7 La (La–Br–La 78 to 173°). Through its 5 Br, La2 shares edges with 2 La, and corners with 8 La (La–Br–La 76 to 173°). Through its 6 Br, La3 shares edges with 5 La, and corners with 5 La (La–Br–La 76 to 156°). That count leaves out Co.", "The formation energy is relative to double hcp La, ferromagnetic fcc Co (lower in r²SCAN+rVV10 than its usual form) and solid Br₂.", "The magnetic order is undecided, since the lowest states are too close to rank with confidence. The spins lie 7.8 Å or more apart and hardly couple, so they would be paramagnetic at all but the lowest temperatures.", "The gap depends on the order: in r²SCAN+rVV10 and on the same k-points, another state, with a net moment of 1.0 μB per formula unit, has a gap that is 0.08 eV narrower."], "on_the_method": {"known_error": "On compounds with a large volume per atom in our tests, it missed measured formation enthalpies by 0.06 eV per atom and volumes by 1.7% on average. Its competing phases and elements may have used any of our builds. Put on one zero, their energies agreed within 0.13 meV per atom in nine of ten, but about one magnetic run in fifty ended in another state."}}, "run_times": {"relaxation_and_ground_state": ["The learned potential PET-OMat, first guess at the structure, which DFT may not use (17 atoms): 7 s on 4 vCPUs (AMD EPYC).", "r²SCAN+rVV10 single point, 31 runs: from 10 s (17 atoms, 36 k-points, spin-polarised, light settings) to 2.3 min (34 atoms, 40 k-points, spin-polarised) on 16 vCPUs, summing to 19 min.", "r²SCAN+rVV10 relaxation, 2 runs (17 atoms, 36 k-points, spin-polarised): 39 s (2 steps) and 3.0 min (12 steps) on 16 vCPUs (Intel Xeon).", "r²SCAN+rVV10 single point with band energies, 3 runs (34 atoms, 40 k-points, spin-polarised): from 2.8 min (bands at 15 k-points) to 4.3 min (bands at 114 k-points) on 16 vCPUs (Intel Xeon), summing to 11 min.", "Together these used 9.1 vCPU-hours."]}}